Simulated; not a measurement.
{"formula": "SmScO3", "space_group": "Pnma", "property": "the electronic and static permittivities, Born charges and optical vibrations at Γ", "method": {"name": "the dielectric response, starting from the crystal as relaxed in PBEsol", "program": "our DFT code", "run_in": "PBEsol", "as_run": ["Our DFT code calculated the response to a field and the vibrations at Γ by perturbation theory in PBEsol, for the relaxed crystal."], "by_quantity": ["birefringence: PBEsol, of the electrons alone, at long wavelengths; in size", "refractive index: PBEsol, of the electrons alone, at long wavelengths"], "in_general": "Perturbation theory gives the electronic permittivity and, except in most magnets, the Born charges. Where it can't take the ground state's functional, another stands in. Harmonic vibrations give the ions' part. Against measurements, r²SCAN's electronic permittivity was typically 5% off (HSE06's 2%), at worst 31% high or 66% low, and the top frequency 3%. Across 120 crystals, r²SCAN's static permittivity was typically 4% off below 20, and 21% above. Our DFT code gives the electrons' response and force constants. A repeat uses VASP. Our own scripts take slopes where runs give only forces or Berry phases, impose symmetry and sum rules, find the modes, and apply Gonze and Lee's formulas.", "caveats": ["Our PAW files hold the 4f electrons of Sm in the core, as those of a trivalent ion, so its 4f moments and levels are left out unless a method treats that shell by name."]}, "notes": ["Our DFT code calculated the response to a field and the vibrations at Γ by perturbation theory in PBEsol, for the relaxed crystal."], "structure": {"cell": {"a": 5.745, "b": 7.923, "c": 5.483}, "sites": [["Sm", "4c", 0.0607, 0.25, 0.4819], ["Sc", "4a", 0, 0, 0], ["O", "4c", 0.4538, 0.25, 0.6174], ["O", "8d", 0.1976, 0.5618, 0.6958]], "relaxed_in": "PBEsol", "starting_structure": "a measured one from the Crystallography Open Database"}, "values": {"electronic_permittivity": 4.89, "static_permittivity": 25.0, "refractive_index": 2.212, "birefringence": 0.064, "lowest_optical_vibration_at_Γ_in_cm⁻¹": 85, "highest_vibration_at_Γ_without_the_longitudinal_shift_in_cm⁻¹": 659, "highest_vibration_at_Γ_with_the_longitudinal_shift_in_cm⁻¹": 664}, "notes_on_the_results": {"notes": ["Electronic permittivity ε∞, with the ions held: 4.96 along a, 4.72 along b and 5.00 along c, with a mean of 4.89. Well below the gap and above the vibrations, the mean gives a refractive index of 2.212, and the birefringence is 0.064.", "Born charges in e, as means over directions: Sm +3.92 (principal values +3.55, +3.92 and +4.30), Sc +4.04, O1 −2.68 (principal values −3.11, −2.94 and −1.97), O2 −2.64 (principal values −3.32, −2.47 and −2.13).", "Static permittivity, with the ions free and the cell held: 22.5 along a, 26.1 along b and 26.5 along c, with a mean of 25.0. Of the 20.1 that the ions add to the mean, 3.98 comes from the vibration at 139 cm⁻¹ (kinetic energy 68% O, 20% Sm and 12% Sc), 3.63 from that at 168 cm⁻¹ (56% O, 29% Sm and 15% Sc) and 1.77 from that at 197 cm⁻¹ (41% O, 33% Sm and 26% Sc). The lowest vibration that adds 0.1 or more is at 101 cm⁻¹ (82% Sm and 13% Sc), and adds 0.22. The polar vibrations' mean frequency, weighted by what each adds and taken over inverse squares, is 197 cm⁻¹.", "Optical vibrations at Γ, without the longitudinal shift, run from 85 to 659 cm⁻¹, and number 57. The lowest one's kinetic energy is 75% Sm and 18% O, and the highest one's 100% O. With the field that a long polar wave brings, the highest frequency in any direction is 664 cm⁻¹, and that vibration's kinetic energy is 76% O and 20% Sc."]}, "run_times": {"this_calculation": ["Our DFT code, PBEsol DFPT Γ-point phonons, permittivity and Born charges with their ground state (20 atoms, 36 k-points, 144-point k-mesh for the field's response in a reduced basis): 3.5 min on 16 vCPUs (AMD EPYC)."]}}